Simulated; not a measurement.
{"formula": "ScNiPdGa", "space_group": "F-43m", "property": "relaxed structure and formation energy", "method": {"name": "r²SCAN", "program": "dft", "known_error": "On alloys and other crystals with few anions or none in our tests, it missed measured formation enthalpies by 0.05 eV per atom and volumes by 1.5% on average. Its competing phases and elements may have used any of our builds. Put on one zero, their energies agreed within 0.13 meV per atom in nine of ten, but about one magnetic run in fifty ended in another state."}, "notes": ["A learned potential took the relaxation's first steps, and DFT finished it. No distortion of lower symmetry was looked for, except any that an order of spins or orbitals brings, so the crystal may be unstable against one.", "The hull is built from a list of measured and predicted phases of these elements, in the same method. Most of those were relaxed by a learned potential and then loosely by DFT, which in a few left the potential's cell as it was.", "In our tests the cohesive energies of 22 transition metals missed by 0.4 eV per atom on average, and a compound carries its elements' errors in proportion.", "The states at the Fermi level are averaged over about 0.1 eV.", "Our list of phases has no other structure of this formula, so none was compared."], "values": {"formation_energy_eV_per_atom": -0.688, "energy_above_hull_meV_per_atom": 49, "cohesive_energy_eV_per_atom": 4.59, "band_gap_eV": 0.0, "states_at_fermi_level_per_eV_per_atom": 0.52, "unenhanced_sommerfeld_coefficient_mJ_per_K2_per_mol_of_atoms": 1.23, "density_g_per_cm3": 7.88, "volume_Å3_per_atom": 14.74, "magnetic_order": "none", "dimensions_of_bonding": 3, "is_polar": false, "nearest_neighbours_Å": {"Ni–Ga": 2.68, "Sc–Ni": 2.68, "Sc–Pd": 2.68}, "neighbours": {"Sc": "4 Ni at 2.68 Å, 4 Pd at 2.68 Å and 6 Ga at 3.09 Å", "Ni": "4 Sc at 2.68 Å, 4 Ga at 2.68 Å and 6 Pd at 3.09 Å", "Pd": "4 Sc at 2.68 Å, 4 Ga at 2.68 Å and 6 Ni at 3.09 Å", "Ga": "4 Ni at 2.68 Å, 4 Pd at 2.68 Å and 6 Sc at 3.09 Å"}, "lowest_mixture_of_other_formulas": [{"formula": "ScPd2Ga", "space_group": "Fm-3m", "share_of_atoms": 0.4, "formation_energy_eV_per_atom": -0.882, "structure_is_from": "the Materials Project"}, {"formula": "Sc6Ni16Ga7", "space_group": "Fm-3m", "share_of_atoms": 0.322, "formation_energy_eV_per_atom": -0.554, "structure_is_by_analogy": true}, {"formula": "ScPdGa", "space_group": "Pnma", "share_of_atoms": 0.15, "formation_energy_eV_per_atom": -0.892, "structure_is_from": "the Materials Project"}, {"formula": "Sc6Ni13Ga4", "space_group": "Im-3m", "share_of_atoms": 0.128, "formation_energy_eV_per_atom": -0.562, "structure_is_by_analogy": true}], "energy_above_that_mixture_meV_per_atom": 49}, "structure": {"cell": {"a": 6.179}, "sites": [["Sc", "4a", 0, 0, 0], ["Ni", "4c", 0.25, 0.25, 0.25], ["Pd", "4d", 0.75, 0.75, 0.75], ["Ga", "4b", 0.5, 0.5, 0.5]], "relaxed_in": "r²SCAN", "before_relaxation": {"source": "a calculated one from the Open Quantum Materials Database", "space_group": "F-43m", "cell": {"a": 6.247}, "sites": [["Sc", "4a", 0, 0, 0], ["Ni", "4c", 0.25, 0.25, 0.25], ["Pd", "4d", 0.75, 0.75, 0.75], ["Ga", "4b", 0.5, 0.5, 0.5]]}}, "notes_on_the_results": {"notes": ["The formation energy is relative to hcp Sc (ferromagnetic in r²SCAN, unlike the real metal; the moments lower that metal by about 40 meV per Sc atom), ferromagnetic fcc Ni, fcc Pd (ferromagnetic in r²SCAN, unlike the real metal; the moments lower that metal by about 10 meV per Pd atom) and α-Ga.", "No lower state came from starting with parallel or opposed spins."]}, "run_times": {"relaxation_and_ground_state": ["The learned potential PET-OMat, first guess at the structure, which DFT may not use (4 atoms): 7 s on 4 vCPUs (AMD EPYC).", "r²SCAN single point, 7 runs: from 6 s (4 atoms, 8×8×8 k-mesh, light settings) to 19 s (8 atoms, 256 k-points, spin-polarised, light settings) on 4 vCPUs (AMD EPYC), summing to 74 s.", "r²SCAN relaxation, 2 runs (4 atoms): 11 s (9×9×9 k-mesh, 5 steps) and 14 s (15×15×15 k-mesh, 4 steps) on 4 vCPUs (AMD EPYC).", "r²SCAN single point with band energies (4 atoms, 9×9×9 k-mesh, bands at 132 k-points): 10 s on 4 vCPUs (AMD EPYC).", "Together these used 7.7 vCPU-minutes."]}}